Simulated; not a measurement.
{"material": "amorphous SiO₂/largely crystalline HfO₂ with an oxide layer of 75% Mo and 25% V", "family": "dipole layers between amorphous silica and largely crystalline hafnia", "design": {"dopant": "V", "codopant": "Mo", "share": 75}, "added_cations_1e14_per_cm2": {"Mo": 5.44, "V": 1.81}, "method": "Learned potentials made this structure. NEP89 quenched the two films, and PET-MAD relaxed them, and then, with every mass set to 25 u, melted the middle of the stack at 5000 K, held it at 3200 K for 4.5 ps, cooled it to 1400 K in 9 ps and then to 100 K, and relaxed it. r²SCAN at 500 eV (PAW, Γ point, dipole correction) then relaxed it for up to 12 steps, towards 0.12 eV/Å. Atoms tagged 0 stayed where the potentials put them, and those tagged 2 moved as one body. The undoped stacks' and crystalline oxides' values were calculated beforehand in the DFT code, with the same PAW files. A threshold shift is the vacuum step of a blank, which is the same stack with a layer of HfO₂, less this stack's.", "check_against_measurements": "This method missed its check: for six elements, differences between mean shifts were 0.32 V off, where 0.25 was allowed and predicting no change gives 0.44. That supports a large change's direction, and not its size. The other quantities are unchecked. No measured shift was compared for Mo. No measured shift was compared for V.", "limits": "There is no silicon channel, gate metal or fixed charge, and the layer was put at the interface by hand. The potentials have no explicit long-range electrostatics. PET-MAD's energies favour large dipoles more than r²SCAN's do, so it probably exaggerates differences between layers. The slab's free faces can set its gap. The melt's height is fixed by an assumed volume for each oxide, which the added thickness mostly repeats.", "note": "This is one small glass. Its step scatters from glass to glass by 0.6 to 1.2 V, depending on the layer, so only the mean of many is a prediction. A state's shares are as the DFT code divides it among the atoms, and another division would give other shares.", "zero_of_the_shifts": "The blank only adds HfO₂ to HfO₂, which should shift nothing, yet its vacuum step lies 0.26 ± 0.05 V from that of the stack with no layer, for an unknown cause. So the zero of these shifts is unsure by about that much, and those from the blank were mostly more negative than the measured ones. This layer's mean shift is negative from the blank and positive from the stack with no layer, so the calculation doesn't show which way it moves a threshold.", "threshold_shift_of_all_cells_V": {"mean": -0.216, "standard_error": 0.086, "cells": 121, "mean_from_the_stack_with_no_layer": 0.033}, "r2SCAN": {"vacuum_step_hafnia_less_silica_eV": -1.9, "slab_gap_eV": 2.197, "highest_filled_state_shares": {"O": 0.94, "Si": 0.0, "Hf": 0.04, "V": 0.0, "Mo": 0.01}, "lowest_empty_state_shares": {"O": 0.38, "Si": 0.0, "Hf": 0.05, "V": 0.0, "Mo": 0.57}, "threshold_shift_V": 0.562, "largest_force_left_eV_per_angstrom": 0.048, "dopants": {"Mo": {"effective_coordination_number": 4.23, "oxygen_bond_angstrom": 1.812, "share_of_its_oxygens_on_Si": 0.19, "share_of_its_oxygens_on_Hf": 0.7}, "V": {"effective_coordination_number": 3.9, "oxygen_bond_angstrom": 1.707, "share_of_its_oxygens_on_Si": 0.25, "share_of_its_oxygens_on_Hf": 0.5}}, "Si_O_Si_bridges": 44, "oxygens_on_one_Si": 9, "O_O_bonds": 0}, "structure_from_the_learned_potentials": {"cell_angstrom": [10.5, 10.5, 31.0], "elements": "O Si O O O O Si O O O Si O O O Si O O Si O Si O Si O O O Si O Si Si O Si Si O O O O Si O O O O O Si O O O O O Si Si Si Si O O O O O O O O Si O O Si Si Si O O Si O Si O Hf O O O Hf Hf Hf O O O Hf Hf O O O Hf Hf O O Hf O O O O Hf O O Hf Hf Hf O O O O O O Hf O Hf O O O O O Hf O Hf Hf O Hf O Hf O O O O O O Hf O Hf O O O O O Hf Hf O O O O V O O O O O Mo O O Mo O Mo Mo O O O O O O O O Mo O Mo O O V O O O O", "tags": "1010111101100101101110101000101111011100001000010010101001000001011011002222222111221221121211111221122211222111212121212121212122112212121112111111111111111111111111111111111", "positions_angstrom": [[6.102, 1.764, 13.911], [9.276, 6.598, 8.909], [5.579, 7.75, 13.545], [2.996, 5.014, 5.192], [6.541, 2.832, 10.77], [2.909, 7.975, 13.436], [9.096, 7.807, 11.461], [7.651, 8.225, 12.04], [1.563, 6.036, 6.923], [8.871, 6.534, 10.455], [7.114, 8.293, 13.563], [9.256, 2.443, 7.476], [2.486, 1.594, 8.916], [4.509, 10.104, 13.788], [8.118, 1.306, 7.365], [4.323, 8.83, 11.43], [9.917, 5.518, 14.752], [5.619, 5.34, 8.463], [3.151, 0.64, 11.307], [4.176, 10.164, 10.516], [4.835, 5.325, 15.626], [3.418, 9.474, 7.446], [1.518, 2.748, 11.031], [8.483, 7.932, 8.39], [4.012, 3.131, 11.452], [4.455, 5.193, 5.895], [5.246, 6.572, 5.532], [1.819, 4.564, 6.259], [5.839, 0.288, 14.44], [4.248, 5.209, 7.552], [2.796, 2.14, 11.816], [1.118, 2.227, 9.576], [6.106, 6.578, 18.546], [8.203, 0.793, 11.15], [0.328, 7.123, 8.855], [0.303, 8.001, 14.915], [4.312, 8.66, 13.039], [9.999, 7.197, 12.65], [0.644, 3.569, 8.763], [4.739, 2.2, 7.609], [10.146, 8.079, 6.481], [4.772, 8.794, 6.87], [1.907, 8.206, 14.706], [6.522, 4.073, 7.944], [7.016, 1.912, 6.331], [3.622, 9.763, 9.048], [6.17, 6.789, 7.99], [5.634, 0.36, 10.483], [5.922, 2.996, 6.853], [5.887, 7.631, 6.617], [6.911, 1.326, 10.328], [8.675, 8.676, 6.965], [2.912, 0.357, 17.597], [8.685, 10.321, 7.014], [10.486, 1.051, 9.77], [0.257, 4.085, 6.156], [2.465, 3.141, 6.78], [7.557, 3.936, 15.081], [2.119, 8.528, 7.299], [7.323, 1.287, 8.78], [10.026, 3.853, 7.609], [3.101, 0.407, 6.713], [5.366, 3.873, 5.593], [5.419, 3.915, 11.229], [0.922, 7.451, 7.362], [9.734, 0.288, 11.017], [5.735, 4.499, 12.692], [9.201, 5.213, 8.01], [9.703, 7.024, 14.24], [5.357, 5.082, 10.049], [3.167, 1.871, 7.461], [7.318, 8.254, 6.127], [9.721, 2.442, 24.279], [8.366, 9.446, 25.739], [3.116, 5.942, 25.749], [8.366, 5.942, 25.741], [9.734, 5.941, 24.272], [7.065, 4.19, 25.378], [9.734, 9.443, 24.27], [1.755, 2.652, 21.813], [1.001, 0.83, 20.507], [9.599, 5.944, 22.166], [1.819, 7.692, 25.379], [7.071, 7.693, 25.37], [1.682, 9.089, 21.621], [8.308, 0.706, 23.789], [5.916, 2.444, 25.807], [10.174, 1.295, 16.889], [5.734, 6.112, 20.627], [3.058, 4.185, 23.798], [8.589, 6.3, 17.259], [1.811, 0.694, 25.386], [10.465, 10.14, 17.882], [4.839, 4.301, 20.42], [5.703, 0.148, 16.102], [1.41, 1.663, 15.798], [5.238, 9.561, 20.415], [0.664, 2.442, 25.808], [5.587, 4.19, 23.994], [2.628, 0.697, 21.746], [8.4, 4.302, 21.619], [4.482, 5.943, 24.276], [0.338, 4.19, 23.996], [5.926, 5.948, 25.799], [8.153, 7.473, 14.507], [9.387, 2.494, 22.218], [3.07, 7.694, 23.795], [5.586, 0.696, 23.994], [4.47, 2.444, 24.285], [1.035, 2.267, 18.356], [10.387, 9.701, 19.762], [4.234, 6.009, 22.213], [5.927, 9.441, 25.8], [6.596, 8.102, 20.832], [5.597, 7.694, 23.982], [6.297, 0.455, 21.364], [7.064, 0.695, 25.378], [6.158, 0.569, 18.903], [4.481, 9.444, 24.278], [5.71, 3.64, 14.482], [3.107, 2.445, 25.767], [8.405, 7.493, 21.644], [8.308, 4.183, 23.79], [3.201, 4.217, 21.656], [0.674, 5.946, 25.803], [9.197, 7.983, 19.724], [3.115, 9.445, 25.75], [4.224, 2.419, 22.058], [0.338, 0.697, 23.995], [3.057, 0.706, 23.8], [3.138, 2.364, 17.013], [2.444, 4.301, 17.015], [1.813, 4.19, 25.385], [8.358, 2.444, 25.758], [1.829, 6.251, 21.622], [0.348, 7.693, 23.986], [9.762, 9.162, 10.829], [8.321, 7.695, 23.785], [5.336, 2.211, 20.181], [8.211, 0.929, 21.613], [9.229, 9.433, 22.016], [0.674, 9.44, 25.802], [3.97, 7.624, 20.412], [8.972, 0.57, 19.872], [9.287, 3.903, 15.135], [4.244, 2.719, 15.512], [9.997, 2.834, 14.093], [1.64, 9.919, 14.165], [7.1, 9.829, 14.065], [3.85, 0.624, 20.234], [3.281, 5.734, 16.382], [3.422, 6.877, 17.682], [6.952, 5.779, 22.163], [3.031, 9.13, 17.792], [7.476, 8.864, 17.748], [0.84, 2.824, 20.05], [0.809, 0.959, 14.073], [9.873, 0.453, 15.065], [4.132, 9.427, 22.187], [7.903, 5.857, 20.027], [4.688, 9.041, 18.429], [2.256, 2.024, 13.34], [4.442, 2.599, 18.458], [8.075, 0.999, 17.062], [2.2, 6.482, 15.2], [2.798, 7.674, 21.782], [9.868, 3.756, 20.076], [7.817, 7.121, 18.488], [1.833, 8.746, 19.014], [9.654, 3.312, 16.677], [6.836, 10.493, 17.447], [2.721, 8.754, 16.03], [2.076, 4.121, 19.911], [7.179, 2.83, 20.875], [0.022, 0.66, 12.396]]}, "structure_after_r2SCAN": {"cell_angstrom": [10.5, 10.5, 31.0], "elements": "O Si O O O O Si O O O Si O O O Si O O Si O Si O Si O O O Si O Si Si O Si Si O O O O Si O O O O O Si O O O O O Si Si Si Si O O O O O O O O Si O O Si Si Si O O Si O Si O Hf O O O Hf Hf Hf O O O Hf Hf O O O Hf Hf O O Hf O O O O Hf O O Hf Hf Hf O O O O O O Hf O Hf O O O O O Hf O Hf Hf O Hf O Hf O O O O O O Hf O Hf O O O O O Hf Hf O O O O V O O O O O Mo O O Mo O Mo Mo O O O O O O O O Mo O Mo O O V O O O O", "tags": "1010111101100101101110101000101111011100001000010010101001000001011011002222222111221221121211111221122211222111212121212121212122112212121112111111111111111111111111111111111", "positions_angstrom": [[6.307, 1.831, 13.993], [9.276, 6.598, 8.909], [5.688, 7.83, 13.594], [2.996, 5.014, 5.192], [6.615, 2.858, 10.777], [3.034, 8.122, 13.508], [9.173, 7.825, 11.468], [7.739, 8.25, 12.068], [1.563, 6.036, 6.923], [8.908, 6.558, 10.467], [7.233, 8.335, 13.596], [9.256, 2.443, 7.476], [2.486, 1.594, 8.916], [4.688, 10.205, 13.824], [8.118, 1.306, 7.365], [4.41, 8.888, 11.463], [10.11, 5.626, 14.817], [5.619, 5.34, 8.463], [3.152, 0.648, 11.314], [4.192, 10.188, 10.512], [4.978, 5.415, 15.573], [3.418, 9.474, 7.446], [1.569, 2.786, 11.028], [8.483, 7.932, 8.39], [4.079, 3.119, 11.418], [4.455, 5.193, 5.895], [5.246, 6.572, 5.532], [1.819, 4.564, 6.259], [6.033, 0.347, 14.495], [4.248, 5.209, 7.552], [2.846, 2.167, 11.804], [1.136, 2.245, 9.587], [6.351, 6.709, 18.672], [8.22, 0.786, 11.163], [0.328, 7.123, 8.855], [0.408, 8.112, 14.905], [4.442, 8.763, 13.076], [10.09, 7.212, 12.649], [0.644, 3.569, 8.763], [4.739, 2.2, 7.609], [10.146, 8.079, 6.481], [4.772, 8.794, 6.87], [2.014, 8.348, 14.759], [6.522, 4.073, 7.944], [7.016, 1.912, 6.331], [3.622, 9.763, 9.048], [6.17, 6.789, 7.99], [5.631, 0.42, 10.476], [5.922, 2.996, 6.853], [5.887, 7.631, 6.617], [6.939, 1.341, 10.331], [8.675, 8.676, 6.965], [3.12, 0.458, 17.694], [8.685, 10.321, 7.014], [10.506, 1.08, 9.817], [0.257, 4.085, 6.156], [2.465, 3.141, 6.78], [7.737, 4.072, 15.032], [2.119, 8.528, 7.299], [7.323, 1.287, 8.78], [10.026, 3.853, 7.609], [3.101, 0.407, 6.713], [5.366, 3.873, 5.593], [5.475, 3.922, 11.225], [0.922, 7.451, 7.362], [9.765, 0.316, 11.061], [5.782, 4.502, 12.696], [9.201, 5.213, 8.01], [9.832, 7.103, 14.248], [5.382, 5.089, 10.053], [3.167, 1.871, 7.461], [7.318, 8.254, 6.127], [9.902, 2.62, 24.412], [8.547, 9.624, 25.873], [3.297, 6.12, 25.883], [8.547, 6.12, 25.874], [9.915, 6.119, 24.406], [7.246, 4.368, 25.512], [9.915, 9.622, 24.404], [1.946, 2.835, 21.917], [1.213, 1.012, 20.601], [9.792, 6.117, 22.302], [2.0, 7.87, 25.513], [7.252, 7.871, 25.504], [1.89, 9.277, 21.766], [8.489, 0.884, 23.923], [6.097, 2.622, 25.941], [10.371, 1.46, 16.948], [5.94, 6.279, 20.756], [3.239, 4.363, 23.932], [8.844, 6.499, 17.404], [1.992, 0.872, 25.52], [10.654, 10.34, 18.01], [5.027, 4.476, 20.557], [5.924, 0.195, 16.162], [1.58, 1.779, 15.846], [5.423, 9.723, 20.509], [0.845, 2.62, 25.942], [5.768, 4.368, 24.128], [2.826, 0.888, 21.873], [8.597, 4.468, 21.736], [4.663, 6.121, 24.41], [0.519, 4.368, 24.13], [6.107, 6.126, 25.932], [8.273, 7.499, 14.527], [9.568, 2.669, 22.353], [3.251, 7.873, 23.928], [5.767, 0.874, 24.128], [4.65, 2.622, 24.419], [1.218, 2.446, 18.447], [10.582, 9.889, 19.871], [4.442, 6.189, 22.345], [6.108, 9.619, 25.934], [6.785, 8.269, 20.944], [5.778, 7.872, 24.116], [6.478, 0.623, 21.456], [7.246, 0.873, 25.511], [6.312, 0.743, 18.988], [4.662, 9.622, 24.412], [5.872, 3.708, 14.502], [3.288, 2.623, 25.901], [8.59, 7.663, 21.782], [8.49, 4.362, 23.924], [3.382, 4.406, 21.774], [0.856, 6.124, 25.937], [9.397, 8.152, 19.86], [3.296, 9.624, 25.884], [4.404, 2.591, 22.182], [0.519, 0.875, 24.129], [3.238, 0.884, 23.933], [3.305, 2.461, 17.086], [2.641, 4.422, 17.041], [1.994, 4.368, 25.519], [8.539, 2.622, 25.892], [2.041, 6.419, 21.795], [0.529, 7.871, 24.12], [9.838, 9.194, 10.867], [8.502, 7.873, 23.919], [5.508, 2.384, 20.283], [8.384, 1.107, 21.745], [9.415, 9.607, 22.173], [0.855, 9.618, 25.935], [4.153, 7.782, 20.533], [9.142, 0.712, 20.017], [9.459, 4.021, 15.139], [4.474, 2.778, 15.633], [10.184, 2.967, 14.09], [1.727, 10.045, 14.192], [7.27, 9.869, 14.102], [4.035, 0.782, 20.364], [3.459, 5.849, 16.382], [3.66, 7.046, 17.638], [7.144, 5.955, 22.303], [3.211, 9.22, 17.872], [7.677, 9.036, 17.894], [1.055, 3.007, 20.141], [0.892, 1.08, 14.089], [9.99, 0.613, 15.152], [4.345, 9.578, 22.315], [8.111, 6.027, 20.182], [4.872, 9.166, 18.534], [2.342, 2.119, 13.348], [4.55, 2.755, 18.591], [8.249, 1.155, 17.187], [2.351, 6.622, 15.249], [2.999, 7.857, 21.916], [10.059, 3.9, 20.19], [8.042, 7.305, 18.623], [2.018, 8.873, 19.104], [9.818, 3.448, 16.691], [7.015, 10.642, 17.549], [2.74, 8.913, 16.12], [2.268, 4.327, 20.028], [7.365, 3.006, 20.996], [0.045, 0.726, 12.448]]}, "run_times": ["melt and quench of 2 cells with the learned potential PET-MAD, 64 runs (175 atoms): 3,344 to 6,126 s each on 4 vCPUs (AMD EPYC, Intel Xeon).", "r²SCAN relaxation, 128 runs (175 atoms): 108 to 1,922 s each on 16 vCPUs (AMD EPYC, Intel Xeon).", "HSE06 single point, 3 runs (175 atoms): 608 to 1,364 s each on 16 vCPUs (AMD EPYC, Intel Xeon)."]}